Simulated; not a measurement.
{"formula": "NbNi3", "space_group": "Pmmn", "property": "relaxed structure and ground state", "method": {"name": "optB88-vdW", "program": "VASP 6.6.1", "in_general": "The crystal is relaxed with density functional theory in VASP, a plane-wave PAW code, using optB88-vdW, a nonlocal van der Waals functional, with spin. DFT starts from a learned potential's guess (PET-MAD or PET-OMat) where that lies near the starting structure, and from the starting structure too where the guess goes far. A few collinear magnetic orders are tried wherever a moment survives, and the relaxation keeps the starting symmetry unless such an order lowers it. All this is at 0 K, for perfectly ordered crystals, without zero-point energy, spin–orbit coupling or a Hubbard U. VASP gives the energies, forces and stresses, and our own optimiser moves the atoms and the cell, with the stress corrected for the finite cutoff."}, "structure": {"origin_choice": 2, "cell": {"a": 4.253, "b": 5.108, "c": 4.548}, "sites": [["Nb", "2a", 0.25, 0.25, 0.1513], ["Ni", "2b", 0.25, 0.75, 0.1813], ["Ni", "4e", 0.25, 0.0004, 0.6593]], "relaxed_in": "optB88-vdW", "starting_structure": "a measured one from the Crystallography Open Database", "before_relaxation": {"space_group": "Pmmn", "origin_choice": 2, "cell": {"a": 4.25, "b": 5.11, "c": 4.54}, "sites": [["Nb", "2a", 0.25, 0.25, 0.167], ["Ni", "2b", 0.25, 0.75, 0.167], ["Ni", "4e", 0.25, 0, 0.667]]}}, "values": {"volume_Å3_per_atom": 12.35, "density_g_per_cm3": 9.04, "formation_energy_eV_per_atom": -0.327, "band_gap_eV": 0.0, "magnetic_order": "none"}, "measured": ["Measured at an unlisted temperature: a = 4.250 Å, b = 5.110 Å and c = 4.540 Å (Zhurnal Neorganicheskoi Khimii 3, 1626, 1958; COD 1522733). The relaxed volume is 0.2% larger. In the measured cell, the relaxed fractional coordinates put every atom within 0.08 Å of its measured place."], "notes_on_the_results": {"notes": ["Relaxed NbNi₃: space group Pmmn, 8 atoms in the primitive cell, 12.35 Å³ per atom, 9.04 g/cm³", "Neighbours: Nb has 12 Ni at 2.56 to 2.64 Å [anticuboctahedron]. Ni1 has 8 Ni (2 at 2.52, 4 at 2.58 and 2 at 2.70 Å) and 4 Nb (2 at 2.56 and 2 at 2.61 Å) [anticuboctahedron]. Ni2 has 8 Ni at 2.52 to 2.70 Å and 4 Nb (1 at 2.57, 2 at 2.63 and 1 at 2.64 Å) [anticuboctahedron]. The shortest Nb–Nb distance is 3.60 Å.", "Formation energy: −0.327 eV per atom, from bcc Nb (space group Im-3m) and ferromagnetic fcc Ni (space group Fm-3m).", "Magnetism: no moments. No lower state came from starting with parallel spins.", "Band gap (optB88-vdW): none, so it is a metal. The density of states at the Fermi level, averaged over about 0.1 eV, is 0.66 per eV per atom."]}, "run_times": {"this_calculation": ["VASP, optB88-vdW single point, 5 runs (8 atoms): from 70 s (48 k-points, spin-polarised, light settings) to 5.2 min (490 k-points) on 16 vCPUs, summing to 14 min.", "The learned potential PET-OMat, finite-difference Hessian to precondition DFT's relaxation, 2 runs (8 atoms): 8 s each on 4 vCPUs (Intel Xeon).", "VASP, optB88-vdW relaxation, 2 runs (8 atoms, 3 steps): 5.5 min (200 k-points) and 12 min (490 k-points) on 16 vCPUs (AMD EPYC).", "VASP, optB88-vdW single point with band energies (8 atoms, 480 k-points, bands at 220 k-points): 5.2 min on 16 vCPUs (AMD EPYC).", "Together these used 9.6 vCPU-hours."]}}